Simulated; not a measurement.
{"material": "amorphous Si₆₇La₂₃B₅Mg₅ oxide", "family": "silicate glasses and oxynitrides", "design": {"base": "Si", "second": "B", "second_percent": 5, "third": "La", "third_percent": 23, "fourth": "Mg", "fourth_percent": 5, "nitrogen": 0}, "nominal_atomic_percent": {"B": 1.78, "La": 8.19, "Mg": 1.78, "O": 64.41, "Si": 23.84}, "method": "One cell of this glass, which learned potentials quenched from the melt and DFT then relaxed. One cell's values scatter about the glass's. Springs kept the hot anions from pairing. So fast a quench leaves more disorder than a real glass has, and the composition may really crystallise or unmix. VASP then calculated the cells in r²SCAN+rVV10 at one k-point, without spin. A cell counts as relaxed if no force is over 0.15 eV/Å. A learned potential proposes how the ions follow a strain or a field, and directions in which it slides are pinned. That can leave one cell's modulus a fifth too high. The moduli are Voigt's averages, an upper bound. Neighbours are counted within 1.32 times the cation's usual distance to its three nearest anions, and their means are over the cations. The mean bond length averages each kind of bond's median. The formation energy is from the elements' crystals and molecules, whose runs had their own cutoff and k-meshes, with no correction. The electrons' responses are plain r²SCAN's. The spectrum is of independent electrons on a finer mesh, with the empty bands raised by HSE06's shift. Tauc's line is fitted where α is 30,000 to 200,000 per cm, and no gap is given where it ends well below the cells' lowest transitions. The index is at 633 nm, from ε∞ in a finite field, with that spectrum's dispersion.", "check_against_measurements": {"summary": "Against measurements on dense films and bulk glasses of oxides and oxynitrides, this method's mean error, and its root-mean-square error in a change, were: density 1% low and 5% (45 cases); Young's modulus 18% low and 21% (29 cases); index 1% high and 3% (34 cases); dielectric constant κ 3% low and 37% (76 cases); Tauc gap 13% low and 23% (31 cases, and 1 with no value). Over amorphous materials of all sorts, they were 1% high and 2% for 50 bond lengths, and 1% high and 13% for 53 coordination numbers. No formation energy or thermal conductivity was compared.", "properties": {"density": {"bar": "met", "least_change_taken_as_resolved": "12%"}, "Young's modulus": {"bar": "missed, with an error in a change of 21% (23% among films), against a bar of 11% and 64% for predicting no change", "least_change_taken_as_resolved": "26%"}, "refractive index": {"bar": "missed, with an error in a change of 4.1% among films, against a bar of 3.5% and 19% for predicting no change", "least_change_taken_as_resolved": "7%"}, "dielectric constant κ": {"bar": "missed, with an error in a change of 37% (45% among films), against a bar of 15% and 90% for predicting no change", "least_change_taken_as_resolved": "57%"}, "Tauc gap": {"bar": "missed, with an error in a change of 23%, against a bar of 9% and 39% for predicting no change", "least_change_taken_as_resolved": "26%"}, "mean bond length": {"bar": "missed, with an error in a change of 2.7% among films, against a bar of 2% and 22% for predicting no change", "least_change_taken_as_resolved": "4%"}, "mean coordination number": {"bar": "missed, with an error in a change of 13% (15% among films), against a bar of 10% and 69% for predicting no change", "least_change_taken_as_resolved": "17%"}}}, "atoms_in_the_cell": {"B": 2, "La": 8, "Mg": 1, "O": 64, "Si": 24}, "density_g_per_cm3": 3.403, "youngs_modulus_gpa": 64.047, "mean_coordination": 4.657, "mean_bond_length_angstrom": 1.929, "formation_energy_ev_per_atom": -3.136, "static_dielectric_constant": 7.762, "refractive_index": 1.639, "tauc_gap_ev": 6.473, "bulk_modulus_gpa": 44.013, "shear_modulus_gpa": 25.467, "electronic_dielectric_constant": 2.652, "hse06_gap_between_levels_at_gamma_ev": 5.927, "failures": [], "structure_from_the_learned_potential": {"cubic_cell_side_angstrom": 11.165, "positions_angstrom": {"B": [[4.235, 4.237, 0.202], [7.238, 10.662, 5.27]], "La": [[9.561, 6.723, 3.718], [4.336, 4.034, 5.731], [3.141, 0.775, 6.405], [10.928, 5.507, 10.62], [3.143, 7.395, 0.574], [6.206, 8.748, 2.843], [2.669, 8.702, 4.479], [8.607, 2.437, 5.1]], "Mg": [[0.783, 2.443, 4.583]], "O": [[0.757, 7.154, 0.689], [7.837, 0.445, 5.943], [10.669, 1.111, 5.38], [7.856, 0.866, 9.22], [10.698, 9.852, 6.835], [0.63, 7.34, 3.415], [2.203, 6.371, 9.699], [6.929, 6.427, 2.262], [5.386, 1.709, 9.812], [1.457, 10.592, 5.337], [10.555, 6.927, 5.744], [8.829, 5.113, 9.988], [7.475, 9.282, 5.462], [10.41, 8.882, 1.842], [3.298, 10.162, 10.334], [4.103, 7.399, 2.815], [10.254, 9.888, 4.258], [6.671, 3.8, 8.889], [9.468, 0.22, 11.095], [6.99, 6.775, 5.512], [4.278, 6.621, 7.914], [4.9, 5.351, 0.756], [3.253, 10.058, 7.681], [3.752, 10.882, 4.099], [8.17, 5.481, 7.502], [5.012, 4.935, 3.346], [6.581, 4.105, 5.922], [1.491, 2.857, 6.409], [9.941, 5.233, 1.773], [6.29, 10.892, 4.259], [10.479, 1.109, 8.83], [7.845, 1.917, 3.125], [10.551, 3.323, 3.621], [10.511, 0.338, 2.234], [0.975, 9.547, 9.102], [6.599, 3.686, 1.679], [6.106, 10.498, 10.271], [5.019, 8.47, 5.13], [4.424, 2.739, 7.682], [0.1, 5.065, 7.599], [2.618, 5.418, 2.348], [1.715, 7.108, 7.153], [9.835, 2.641, 1.101], [4.842, 8.219, 9.865], [6.535, 6.347, 9.352], [3.428, 3.437, 0.964], [0.873, 3.816, 1.396], [2.353, 3.012, 3.513], [5.322, 1.404, 2.492], [3.213, 6.022, 4.919], [0.614, 1.36, 11.104], [6.236, 8.298, 7.584], [10.623, 7.559, 8.33], [7.092, 1.361, 0.589], [0.931, 3.17, 9.077], [4.819, 1.823, 5.089], [9.468, 9.819, 9.068], [8.77, 4.938, 4.954], [8.205, 9.835, 2.563], [2.026, 8.971, 2.027], [4.843, 9.214, 1.026], [4.323, 4.05, 10.032], [1.965, 0.78, 8.867], [2.64, 4.74, 7.659]], "Si": [[6.017, 5.147, 2.022], [9.76, 10.107, 2.709], [0.712, 1.602, 9.504], [2.394, 10.335, 8.987], [4.825, 9.655, 10.67], [9.293, 0.199, 9.493], [6.74, 2.084, 2.002], [1.256, 3.888, 7.615], [7.594, 5.15, 8.988], [10.405, 1.149, 0.843], [11.007, 10.701, 5.468], [6.643, 0.859, 10.302], [2.71, 6.294, 8.187], [10.506, 3.769, 2.095], [2.332, 3.808, 2.136], [7.612, 5.332, 5.989], [0.11, 6.658, 7.092], [5.513, 7.365, 8.668], [6.347, 8.217, 5.971], [0.666, 8.116, 2.002], [5.201, 3.105, 9.025], [5.006, 0.709, 3.932], [10.748, 9.196, 8.297], [3.723, 5.968, 3.427]]}}, "structure_relaxed_by_dft": {"cubic_cell_side_angstrom": 11.169, "positions_angstrom": {"B": [[4.291, 4.302, 0.102], [7.031, 11.069, 5.449]], "La": [[9.438, 6.647, 3.631], [4.096, 3.994, 5.582], [3.387, 0.762, 6.851], [10.94, 5.477, 10.553], [3.123, 7.416, 0.55], [6.152, 8.82, 2.98], [2.662, 8.796, 4.368], [8.767, 2.539, 5.031]], "Mg": [[0.938, 2.342, 4.556]], "O": [[0.712, 7.146, 0.611], [7.412, 1.034, 6.022], [10.698, 1.082, 5.397], [7.891, 0.817, 9.256], [10.995, 9.844, 6.865], [0.514, 7.217, 3.34], [2.165, 6.326, 9.702], [6.918, 6.474, 2.3], [5.409, 1.71, 9.72], [1.746, 10.9, 5.426], [10.47, 6.616, 5.691], [8.883, 5.067, 9.853], [7.359, 9.817, 5.951], [10.4, 8.901, 1.815], [3.28, 9.943, 10.48], [4.091, 7.441, 2.838], [10.784, 9.828, 4.283], [6.817, 3.687, 8.752], [9.479, 0.105, 11.139], [7.395, 7.237, 5.478], [4.19, 6.71, 7.925], [4.922, 5.418, 0.701], [3.242, 9.887, 7.85], [3.944, 10.53, 3.481], [8.206, 5.465, 7.359], [4.952, 4.95, 3.274], [5.954, 5.04, 6.118], [1.561, 2.788, 6.442], [9.891, 5.169, 1.738], [6.244, 11.046, 4.29], [10.527, 1.056, 8.92], [7.857, 1.973, 3.101], [10.676, 3.322, 3.599], [10.425, 0.307, 2.343], [0.938, 9.388, 9.248], [6.613, 3.747, 1.623], [6.05, 10.515, 10.222], [5.114, 8.562, 5.221], [4.504, 2.764, 7.6], [0.098, 4.944, 7.67], [2.608, 5.478, 2.225], [1.632, 7.015, 7.131], [9.837, 2.571, 1.125], [4.933, 8.124, 9.931], [6.514, 6.197, 9.267], [3.419, 3.514, 0.808], [0.864, 3.832, 1.292], [2.383, 3.076, 3.394], [5.302, 1.544, 2.476], [3.085, 6.013, 4.84], [0.615, 1.261, 0.055], [6.281, 8.256, 7.676], [10.558, 7.497, 8.238], [7.057, 1.358, 0.583], [1.032, 3.054, 9.13], [4.338, 1.61, 4.952], [9.484, 9.79, 8.984], [8.277, 4.887, 4.785], [8.384, 9.587, 3.139], [1.961, 8.901, 2.032], [4.981, 9.151, 1.052], [4.48, 4.108, 9.942], [1.993, 0.62, 9.053], [2.652, 4.699, 7.683]], "Si": [[6.008, 5.201, 1.99], [9.898, 10.014, 2.903], [0.751, 1.514, 9.629], [2.363, 10.154, 9.146], [4.884, 9.565, 10.705], [9.317, 0.132, 9.528], [6.745, 2.153, 1.982], [1.294, 3.801, 7.667], [7.648, 5.097, 8.849], [10.372, 1.059, 0.915], [0.122, 10.761, 5.535], [6.636, 0.856, 10.288], [2.666, 6.273, 8.181], [10.536, 3.738, 2.055], [2.341, 3.859, 2.005], [7.418, 5.627, 5.936], [0.043, 6.518, 7.052], [5.503, 7.281, 8.673], [6.46, 8.475, 6.092], [0.598, 8.036, 1.964], [5.308, 3.127, 8.938], [4.869, 0.641, 3.763], [10.79, 9.119, 8.294], [3.67, 5.994, 3.373]]}}, "run_times": ["melt and quench on the learned potential PET-MAD-S 1.6 (with VASP's single points, to correct its pressure), 6 runs (99 to 101 atoms): 6,932 to 10,114 s each on 4 vCPUs (AMD EPYC).", "r²SCAN+rVV10 relaxation in VASP, 6 runs (99 to 101 atoms): 289 to 2,607 s each on 16 vCPUs (AMD EPYC, Intel Xeon).", "r²SCAN response to a field in VASP, 4 runs (99 to 101 atoms): 2,161 to 2,559 s each on 16 vCPUs (AMD EPYC).", "r²SCAN response to a field in VASP (again, by damped steps, as the Born charges had missed their sum rule) (101 atoms): 2,897 s on 16 vCPUs (AMD EPYC).", "r²SCAN+rVV10 force constants in VASP, 4 runs (99 to 101 atoms): 567 to 1,210 s each on 16 vCPUs (AMD EPYC, Intel Xeon).", "r²SCAN+rVV10 elastic constants in VASP, 6 runs (99 to 101 atoms): 1,304 to 2,407 s each on 16 vCPUs (AMD EPYC, Intel Xeon).", "HSE06 levels in VASP, 4 runs (99 to 101 atoms): 181 to 308 s each on 16 vCPUs (AMD EPYC, Intel Xeon).", "r²SCAN optical spectrum in VASP, 4 runs (99 to 101 atoms): 658 to 961 s each on 16 vCPUs (AMD EPYC, Intel Xeon)."]}